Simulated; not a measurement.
{"formula": "Y5Pt2Ag", "space_group": "I4/mcm", "property": "electric field gradients and quadrupole couplings", "method": {"name": "r²SCAN", "program": "dft", "known_error": "These runs use the DFT code's usual PAW data, as the ground state did."}, "notes": ["The gradients are for atoms at rest. Vzz is the tensor's principal value of largest size. A site's number counts its element's sites in the structure's order.", "Spin–orbit coupling is left out, which can move the gradients at and beside Pt. In our tests it moved some heavy elements' by next to nothing, and Bi's in Bi₂Se₃ by over half.", "We haven't compared a gradient at Pt with measurement, so the known error doesn't cover it.", "The gradients are those of the magnetic state, whose order, uneven filling of the orbitals or slight distortion can give a site a gradient or an asymmetry that the structure's symmetry forbids. Where it makes a site's atoms differ, the largest is given."], "caution": "Some of these results are doubtful; see the notes after them.", "values": {"sites": {"Y1": {"Vzz_1e21_V_per_m2": 7.17, "asymmetry": 0.0}, "Y2": {"Vzz_1e21_V_per_m2": 1.91, "asymmetry": 0.01}, "Pt": {"Vzz_1e21_V_per_m2": 9.82, "asymmetry": 0.61, "Vzz_axis": "along c"}, "Ag": {"Vzz_1e21_V_per_m2": 2.01, "asymmetry": 0.0}}}, "structure": {"cell": {"a": 7.837, "c": 13.206}, "sites": [["Y", "4c", 0, 0, 0], ["Y", "16l", 0.1599, 0.6599, 0.1386], ["Pt", "8h", 0.3624, 0.8624, 0], ["Ag", "4a", 0, 0, 0.25]], "relaxed_in": "r²SCAN", "starting_structure": "a calculated one from the Alexandria database"}, "ground_state": {"method": "r²SCAN", "program": "dft", "energy_above_hull_meV_per_atom": 26, "magnetic_order": "ferromagnetic"}, "notes_on_the_results": {"notes": ["By Löwdin's projections in the DFT code, Pt's d orbitals hold 8.99 electrons, and dxy + dx²−y² − (dxz + dyz)/2 − dz² is −0.02, with z along the axis of Vzz. These counts move charge from anions to cations, so they compare only between sites with like neighbours, and to about 0.03 electron. A positive imbalance makes Vzz more positive, but uneven p orbitals, which aren't counted, often outweigh it.", "The gradient at Pt is what is left of large parts that cancel.", "At Y1, Y2 and Ag, a coarser mesh of k-points may change the gradient by up to a quarter, or by 0.04 × 10²¹ V/m² where it is small.", "The remaining notes are on the crystal's structure and ground state.", "DFT often gives a metal weak moments that the real one lacks, so this one's may not be real."]}, "run_times": {"this_property": ["r²SCAN single point with electric field gradients (16 atoms, 8×8×8 k-mesh, spin-polarised): 1.9 min on 16 vCPUs (Intel Xeon).", "r²SCAN single point with electric field gradients on a coarser k-mesh as a check (16 atoms, 245 k-points, spin-polarised): 3.5 min on 4 vCPUs (Intel Xeon).", "r²SCAN single point (16 atoms, 245 k-points, spin-polarised): 52 s on 16 vCPUs (AMD EPYC).", "Together these used 59 vCPU-minutes."]}}